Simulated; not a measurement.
{"formula": "K2Mn3(AsO4)3", "space_group": "C2/c", "property": "relaxed structure and formation energy", "method": {"name": "r²SCAN+U (U = 1.7 eV on Mn)", "program": "dft", "known_error": "On oxides and halides with a U in our tests, it missed measured formation enthalpies by 0.03 eV per atom and volumes by 1% on average. Its competing phases and elements may have used any of our builds. Put on one zero, their energies agreed within 0.13 meV per atom in nine of ten, but about one magnetic run in fifty ended in another state."}, "notes": ["A learned potential took the relaxation's first steps, and DFT finished it. No distortion of lower symmetry was looked for, except any that an order of spins or orbitals brings, so the crystal may be unstable against one.", "The hull is built from a list of measured and predicted phases of these elements, in the same method. Most of those were relaxed by a learned potential and then loosely by DFT, which in a few left the potential's cell as it was.", "The energies of the metals with a U, and of O₂, F₂ and Cl₂, each have a shift that is fitted to measured formation enthalpies.", "A label such as K1 counts that element's sites, in the structure's order.", "The formation energy is relative to bcc K, Mn's fitted energy, black As (not its usual form) and O₂'s fitted energy.", "Our list of phases has no other structure of this formula, so none was compared.", "r²SCAN+U can choose the wrong magnetic order, or give one to a crystal that really has none."], "caution": "Some of these results are doubtful; see the notes after them.", "values": {"formation_energy_eV_per_atom": -1.871, "energy_above_hull_meV_per_atom": 0, "band_gap_eV": 0.0, "states_at_fermi_level_per_eV_per_atom": 0.05, "unenhanced_sommerfeld_coefficient_mJ_per_K2_per_mol_of_atoms": 0.12, "density_g_per_cm3": 4.22, "volume_Å3_per_atom": 12.99, "magnetic_order": "ferrimagnetic", "kind_of_order_is_decided_in_this_method": false, "net_moment_μB_per_formula_unit": 9.0, "dimensions_of_bonding": 3, "is_polar": false, "nearest_neighbours_Å": {"As–O": 1.67, "Mn–O": 1.97, "K–O": 2.57}, "neighbours": {"K1": "8 O (6 at 2.57 to 2.67 and 2 at 3.04 Å) [distorted KO₈ cube]", "K2": "8 O at 2.73 to 2.90 Å [4 more O at 3.48 to 3.56 Å]", "Mn1": "6 O (2 at 2.14, 2 at 2.18 and 2 at 2.33 Å)", "Mn2": "6 O at 1.97 to 2.27 Å [MnO₆ octahedron, uneven bonds, angles 77 to 116°]", "As1 and As2": "4 O at 1.67 to 1.71 Å [AsO₄ tetrahedron, angles 98 to 113°]", "O1 and O4": "1 As at 1.70 to 1.71 Å, 2 Mn at 2.15 to 2.33 Å and 1 K at 2.88 to 2.90 Å", "O2": "1 As at 1.69 Å, 1 Mn at 1.97 Å (As–O–Mn 129°) and 2 K at 2.57 and 3.04 Å", "O3 and O5": "1 As at 1.67 to 1.70 Å, 1 Mn at 2.07 to 2.14 Å (As–O–Mn 128 to 144°) and 2 K at 2.66 to 2.77 Å", "O6": "1 As at 1.71 Å and 2 Mn at 2.10 and 2.27 Å"}, "shortest_distances_of_other_pairs_Å": {"Mn–Mn": 3.24, "K–As": 3.39, "K–Mn": 3.5, "K–K": 3.5}, "lowest_mixture_of_other_formulas": [{"formula": "Mn3(AsO4)2", "space_group": "P2_1/c", "share_of_atoms": 0.397, "formation_energy_eV_per_atom": -1.819}, {"formula": "K2Mn2O(AsO4)2", "space_group": "Pnma", "share_of_atoms": 0.375, "formation_energy_eV_per_atom": -1.876, "structure_is_by_analogy": true}, {"formula": "K5As3O10", "space_group": "P2_12_12_1", "share_of_atoms": 0.175, "formation_energy_eV_per_atom": -1.878, "structure_is_from": "the Materials Project"}, {"formula": "KMn6As7O24", "space_group": "P2_1/m", "share_of_atoms": 0.053, "formation_energy_eV_per_atom": -1.765, "structure_is_from": "the Materials Project"}], "energy_above_that_mixture_meV_per_atom": -23}, "measured": ["Measured: density 4.3 g/cm³ (calculated from X-ray cell).", "Measured: density 4.28 g/cm³ (directly measured density)."], "structure": {"cell": {"a": 12.438, "b": 13.024, "c": 7.01, "beta": 113.72}, "sites": [["K", "4a", 0, 0, 0], ["K", "4e", 0, 0.4904, 0.25], ["Mn", "4e", 0, 0.7589, 0.25], ["Mn", "8f", 0.2231, 0.3397, 0.6344], ["As", "4e", 0, 0.2231, 0.25], ["As", "8f", 0.2392, 0.3858, 0.1223], ["O", "8f", 0.0419, 0.2963, 0.4707], ["O", "8f", 0.107, 0.1376, 0.2723], ["O", "8f", 0.1187, 0.1139, 0.834], ["O", "8f", 0.1567, 0.336, 0.8831], ["O", "8f", 0.1862, 0.495, 0.6291], ["O", "8f", 0.2217, 0.3142, 0.3129]], "relaxed_in": "r²SCAN+U (U = 1.7 eV on Mn)", "before_relaxation": {"source": "a calculated one from the Materials Project", "space_group": "C2/c", "cell": {"a": 12.357, "b": 13.035, "c": 6.997, "beta": 113.54}, "sites": [["K", "4a", 0, 0, 0], ["K", "4e", 0, 0.4892, 0.25], ["Mn", "4e", 0, 0.7597, 0.25], ["Mn", "8f", 0.2214, 0.3402, 0.631], ["As", "4e", 0, 0.2213, 0.25], ["As", "8f", 0.238, 0.3847, 0.1211], ["O", "8f", 0.0409, 0.2948, 0.4721], ["O", "8f", 0.1089, 0.1355, 0.2764], ["O", "8f", 0.1179, 0.1164, 0.835], ["O", "8f", 0.1549, 0.3354, 0.8794], ["O", "8f", 0.1857, 0.4951, 0.6271], ["O", "8f", 0.2199, 0.3133, 0.3126]]}}, "notes_on_the_results": {"notes": ["The states at the Fermi level are averaged over about 0.1 eV. Its bands overlap so little that this average may be what gives it most of them, so they and the Sommerfeld coefficient are only rough.", "Through its 6 O, each Mn shares edges with 2 Mn, and corners with 6 As. Through its 4 O, each As shares corners with 6 Mn. That count leaves out K.", "The relaxed crystal is itself among the listed phases, one from the Materials Project, and the Materials Project or the COD lists a sample in its space group.", "The magnetic order is undecided, since the lowest states are too close to rank with confidence.", "Occupations of the d shells' natural orbitals, out of 1 for each spin, with U = 1.7 eV on Mn: Mn1, majority 1.00 × 3, 0.99 × 2 and minority 0.09, 0.06, 0.03 × 2, 0.02; Mn2, majority 1.00 × 3, 0.99, 0.75 and minority 0.14, 0.09, 0.05, 0.04, 0.03.", "The electrons with a U may settle in several states, and this is the lowest that a search found in this cell.", "Any gap is under 0.05 eV, as the valence and conduction bands touch or nearly do.", "The crystal comes out as a metal with its U, which suits insulators: a U favours moments, and an order of charges or orbitals that would open a gap can be missed."]}, "run_times": {"relaxation_and_ground_state": ["The learned potential PET-OMat, first guess at the structure, which DFT may not use (40 atoms): 10 s on 4 vCPUs (Intel Xeon).", "r²SCAN+U single point, 32 runs (spin-polarised): from 14 s (40 atoms, 12 k-points, light settings) to 3.3 min (40 atoms, 192 k-points) on 16 vCPUs (AMD EPYC), summing to 26 min.", "r²SCAN+U search for the lowest filling of the orbitals, 2 runs (40 atoms, 9 k-points, spin-polarised, light settings): 72 s to 3.4 min each on 4 vCPUs (AMD EPYC).", "r²SCAN+U relaxation, 2 runs (40 atoms, spin-polarised): 1.8 min (90 k-points, 6 steps) and 5.6 min (192 k-points, 7 steps) on 16 vCPUs (AMD EPYC).", "r²SCAN+U single point with band energies, 4 runs (40 atoms, 192 k-points, spin-polarised): from 3.0 min (bands at 16 k-points) to 8.4 min (bands at 171 k-points) on 16 vCPUs (AMD EPYC), summing to 19 min.", "Together these used 14 vCPU-hours."]}}